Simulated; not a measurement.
{"formula": "Ge3F8", "space_group": "P2_1/c", "property": "dielectric response", "method": {"name": "r²SCAN perturbation theory for the field, and r²SCAN+rVV10 finite displacements for the vibrations, at 0 K", "program": "dft", "known_error": "In our tests against measurements, in r²SCAN, electronic permittivities of main-group and closed-shell compounds were typically 4% too high (65 crystals), and static ones under 20 were 4% off (85, mostly measured at room temperature)."}, "notes": ["The indices and the reflectance, at normal incidence, hold well below the gap and above the vibrations, and the polarisability is by Clausius and Mossotti's relation. A single permittivity is a mean over directions, and the single index and the reflectance follow from the mean electronic permittivity. The principal indices are listed lowest first, and the birefringence is their spread.", "Tensors have x along a and y in the plane of a and b, and a Born tensor is that of the atom at its site's listed position, with a row for each direction of the field. An element's sites are numbered in the structure's order.", "The listed frequencies are harmonic, at Γ and transverse, with each degenerate set given once. Stability away from Γ wasn't calculated.", "The remaining notes are on the crystal's structure and ground state.", "The gap of a halide in r²SCAN+rVV10 is typically 25 to 35% too narrow, by our tests."], "values": {"static_permittivity": 19.2, "electronic_permittivity": 2.75, "ionic_permittivity": 16.5, "refractive_index": 1.66, "principal_refractive_indices": [1.618, 1.665, 1.689], "birefringence": 0.071, "reflectance_below_the_gap": 0.061, "electronic_polarisability_Å3_per_formula_unit": 12.6, "static_permittivity_tensor": [[8.65, 0, 7.84], [0, 17.5, 0], [7.84, 0, 31.6]], "electronic_permittivity_tensor": [[2.63, 0, 0.04], [0, 2.77, 0], [0.04, 0, 2.84]], "born_charges_e": [{"site": "Ge1", "mean": 4.0, "tensor": [[3.81, -0.38, 0.2], [0.15, 3.97, -0.04], [0.03, -0.62, 4.22]]}, {"site": "Ge2", "mean": 2.98, "tensor": [[2.73, 0.07, 0.08], [-0.09, 2.98, 0.15], [0.12, -0.07, 3.23]]}, {"site": "F1", "mean": -1.2, "tensor": [[-0.93, 0.02, -0.07], [0.04, -0.86, 0.2], [0.11, 0.07, -1.81]]}, {"site": "F2", "mean": -1.28, "tensor": [[-1.35, 0.61, -0.59], [0.58, -1.18, 0.46], [-0.82, 0.61, -1.3]]}, {"site": "F3", "mean": -1.14, "tensor": [[-1.16, -0.36, -0.07], [-0.49, -1.16, -0.14], [-0.16, -0.11, -1.1]]}, {"site": "F4", "mean": -1.36, "tensor": [[-1.19, 0.65, 0.55], [1.1, -1.77, -1.0], [0.73, -0.77, -1.13]]}], "infrared_active_frequencies_cm-1": [48, 59, 86, 99, 102, 121, 129, 166, 167, 191, 194, 204, 214, 221, 235, 248, 256, 279, 308, 309, 324, 330, 337, 352, 353, 370, 434, 500, 515, 596, 623, 633, 650], "permittivity_that_each_adds": [0.16, 4.34, 3.16, 4.56, 0.04, 0.9, 0.06, 0.32, 0.02, 0.02, 0.14, 0.05, 0.07, 0.0, 0.13, 0.15, 0.02, 0.7, 0.34, 0.27, 0.13, 0.09, 0.13, 0.01, 0.03, 0.0, 0.18, 0.1, 0.14, 0.13, 0.02, 0.08, 0.01], "other_optical_frequencies_cm-1": [53, 69, 79, 97, 108, 117, 135, 136, 145, 163, 180, 197, 209, 254, 272, 284, 290, 307, 316, 343, 345, 355, 359, 417, 431, 450, 478, 538, 624, 626], "highest_polar_longitudinal_frequency_cm-1": 680}, "structure": {"cell": {"a": 4.86, "b": 5.038, "c": 12.606, "beta": 111.89}, "sites": [["Ge", "2a", 0, 0, 0], ["Ge", "4e", 0.3748, 0.0926, 0.3317], ["F", "4e", 0.0159, 0.5602, 0.3623], ["F", "4e", 0.219, 0.6952, 0.0584], ["F", "4e", 0.3317, 0.1867, 0.0375], ["F", "4e", 0.4127, 0.0799, 0.752]], "relaxed_in": "r²SCAN+rVV10", "starting_structure": "a calculated one from the Materials Project"}, "ground_state": {"method": "r²SCAN+rVV10", "program": "dft", "energy_above_hull_meV_per_atom": 0, "magnetic_order": "none"}, "notes_on_the_results": {"notes": ["Light that passes straight through the layers has indices of 1.665 and 1.686, which differ by 0.021.", "For a field straight across the layers the static permittivity is 6.54. Of the 16.5 that the ions add to the mean permittivity, 4.56 comes from the vibration at 99 cm⁻¹ (kinetic energy 51% F and 49% Ge), 4.34 from that at 59 cm⁻¹ (52% F and 48% Ge) and 3.16 from that at 86 cm⁻¹ (66% Ge and 34% F). The lowest vibration that adds 0.1 or more is at 48 cm⁻¹ (61% Ge and 39% F), and adds 0.16. The polar vibrations' mean frequency, weighted by what each adds and taken over inverse squares, is 84 cm⁻¹.", "The lowest optical vibration's kinetic energy is 61% Ge and 39% F, and the highest one's 69% F and 31% Ge.", "The structure's symmetry forbids piezoelectricity."]}, "run_times": {"this_property": ["r²SCAN+rVV10 finite-difference Γ-point phonons with their ground state (22 atoms, 32 k-points): 95 s on 16 vCPUs (AMD EPYC).", "r²SCAN DFPT permittivity and Born charges with their ground state (22 atoms, 32 k-points, further k-points of its own for the field's response): 14 s on 16 vCPUs (AMD EPYC).", "Together these used 29 vCPU-minutes."]}}